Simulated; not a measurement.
{"formula": "BaCuTeF", "space_group": "P4/nmm", "property": "the gap and the moments in a hybrid functional", "method": {"name": "a hybrid functional, starting from the crystal as relaxed in r²SCAN", "program": "dft", "settings": {"hybrid": "r2SCANh"}, "run_in": "r²SCANh", "as_run": ["The DFT code calculated the crystal as relaxed in r²SCAN, with no atom moved, in r²SCANh, which has 10% exact exchange at every range, with the rest of exchange and correlation from r²SCAN."], "in_general": "Bands and any moments are made self-consistent in the hybrid from the ground state's magnetic order, with atoms held and without spin–orbit coupling. The less a crystal screens, the more exact exchange it needs. In our tests against 125 nonmagnetic solids' measured gaps, HSE06 was mostly nearer where PBE0 gave under 5 eV, which averaged 0.5 too wide. PBE0 was nearer above. Beyond 6.5 eV both fell short. The DFT code gives the levels and the moments, and our own scripts find the band edges among them.", "caveats": ["Spin–orbit coupling, which is left out, may narrow this gap. In our tests on 257 tellurides, pooled over methods from PBE and r²SCAN to hybrids and G₀W₀, it took 0.2 eV off the gap in the median, and up to 0.6."]}, "notes": ["The DFT code calculated the crystal as relaxed in r²SCAN, with no atom moved, in r²SCANh, which has 10% exact exchange at every range, with the rest of exchange and correlation from r²SCAN."], "structure": {"origin_choice": 2, "cell": {"a": 4.422, "c": 9.415}, "sites": [["Ba", "2c", 0.25, 0.25, 0.3433], ["Cu", "2a", 0.75, 0.25, 0], ["Te", "2c", 0.25, 0.25, 0.8401], ["F", "2b", 0.75, 0.25, 0.5]], "relaxed_in": "r²SCAN", "starting_structure": "a calculated one from the Materials Project"}, "values": {"band_gap_by_r²SCANh_in_eV": 1.87}, "notes_on_the_results": {"notes": ["Band gap (r²SCANh): 1.87 eV, direct, at Γ. Spin–orbit coupling, which is left out, may narrow this gap. In our tests on 257 tellurides, pooled over methods from PBE and r²SCAN to hybrids and G₀W₀, it took 0.2 eV off the gap in the median, and up to 0.6. r²SCAN's own gap is 1.23 eV, and direct."]}, "run_times": {"this_calculation": ["r²SCANh single point (8 atoms, 72 k-points): 11 s on 16 vCPUs (AMD EPYC)."]}}